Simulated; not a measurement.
{"formula": "CoIr2Ge4", "space_group": "C2/m", "property": "orbital make-up of the electronic states", "method": {"name": "r²SCAN, with Löwdin's projections of the states", "program": "our DFT code", "known_error": "In our tests on 61 crystals, our DFT code and VASP agreed within 0.05 eV on a centre and 1 point on a share nine times in ten, but another choice of orbitals often changes a share by 10 to 60% of itself, and typically moves a centre by 0.1 eV, or by 0.3 for an early metal's d and 0.7 for a metal's p."}, "notes": ["Our DFT code projects the states on free atoms' orbitals, made orthogonal by Löwdin's method, and our own script averages over energy, so counts and shares are approximate.", "A shell's centre is the mean energy of the middle 80% of its filled states, over all its element's atoms, and its marks are the means around their 10% and 90% points. Its count includes its share of the bonds, so a formally empty shell has one too.", "Energies are from the Fermi level, and states are counted down to −12 eV, or −17 for Ge 4s and Ge 4p. A shell may have gaps between its marks, so its centre is a mean and needn't be a level. Weight in a distant band can pull a mark far out, and the centre too.", "Densities of states are of both spins, and are converged to about 5%, except beside narrow peaks and in dips. Those at the Fermi level are averaged over about 0.1 eV, so beside a steep edge they take in its tail.", "The rest of the states lies in shells that aren't named, such as most elements' outer s, or in no orbital, as between the atoms. Most metals' empty p shells aren't projected on, so their neighbours' counts and shares take in part of that weight.", "These states are calculated without spin–orbit coupling, which would split Ir 5d.", "The remaining notes are on the crystal's structure and ground state.", "r²SCAN puts the magnetic metals Cr, Fe and Co too low in energy beside many of their compounds, so one that has been made can seem unstable, most of all where that element is among its competing phases."], "structure": {"cell": {"a": 11.805, "b": 3.487, "c": 6.154, "beta": 115.71}, "sites": [["Co", "2a", 0, 0, 0], ["Ir", "4i", 0.2549, 0, 0.3057], ["Ge", "4i", 0.1502, 0, 0.8446], ["Ge", "4i", 0.411, 0, 0.7195]], "relaxed_in": "r²SCAN", "starting_structure": "a calculated one from the Alexandria database"}, "values": {"filled_shells": {"Co 3d": {"electrons_per_atom": 8.0, "centre_eV": -1.86, "lower_mark_eV": -3.9, "upper_mark_eV": -0.7}, "Ir 5d": {"electrons_per_atom": 8.1, "centre_eV": -3.03, "lower_mark_eV": -5.9, "upper_mark_eV": -1.0}, "Ge 4s": {"electrons_per_atom": 1.5, "centre_eV": -8.71, "lower_mark_eV": -11.1, "upper_mark_eV": -3.5}, "Ge 4p": {"electrons_per_atom": 2.6, "centre_eV": -3.65, "lower_mark_eV": -7.7, "upper_mark_eV": -1.0}}, "states_at_the_fermi_level_per_eV_per_atom": 0.46, "mean_states_per_eV_per_atom_in_ranges_from_the_fermi_level": {"−1.5 to 0 eV": 0.86, "−0.3 to 0 eV": 0.48, "0 to 0.3 eV": 0.35, "0 to 1.5 eV": 0.31}, "shares_at_the_fermi_level_percent": {"Ge 4p": 38, "Ir 5d": 33, "Co 3d": 20, "Ge 4s": 5, "the rest": 5}, "states_at_the_fermi_level_per_eV_per_atom_of_its_element": {"Co 3d": 0.64, "Ir 5d": 0.52, "Ge 4s": 0.037, "Ge 4p": 0.3}}, "ground_state": {"method": "r²SCAN", "program": "our DFT code", "energy_above_hull_meV_per_atom": 61, "magnetic_order": "none"}, "notes_on_the_results": {"notes": ["Within 1.5 eV of the Fermi level the density of states, per eV and atom and averaged over about 0.1 eV, is highest (1.37) at −1.30 eV. Within 1.5 eV of the Fermi level it is lowest (0.20) at +0.95 eV."]}, "run_times": {"this_property": ["Our DFT code, r²SCAN single point with density of states (7 atoms, 847 k-points, 4,800-point k-mesh for the density of states): 48 s on 16 vCPUs (AMD EPYC)."]}}